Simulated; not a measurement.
{"formula": "HfZrO4", "space_group": "Cmmm", "property": "point defect", "of": {"defect": "interstitial O"}, "method": {"name": "r²SCAN supercell at one k-point, searched from several starting structures in PBEsol, relaxed in VASP, given its energies by single points in our DFT code, corrected for its size, and set against HSE06's band edges, with VASP's changes of energy in a larger supercell of 144 atoms", "program": "VASP 6.6.1 for the supercells' structures, with our DFT code for their energies, our DFT code for the band edges and the permittivity, and pydefect 0.10.1 for the correction", "known_error": "This sort of defect wasn't checked systematically, but donors' levels deeper than 0.1 eV were 0.4 eV from measured ones on average, and anion vacancies' 0.6 eV; formation energies were 0.5 eV off for Schottky and Frenkel pairs, nearly all in halides, and a like calculation of neutral oxygen vacancies was 0.8 eV off; those tests had no larger supercell. All those tests but the oxygen vacancies' had VASP's energies for the supercells, and not our DFT code's. The cells weren't relaxed again in our DFT code, which would usually change the energies only slightly."}, "notes": ["Charges from 0 to −2 were calculated, in a supercell of 72 atoms whose images lie 9.7 Å apart. There, at one mean-value k-point, away from Γ, VASP relaxed 16 defect structures with PBEsol, and then, with r²SCAN, the best at each charge that the defect held. A relaxation stops, often at its first step in the second functional, once it is predicted to gain under 4 meV more in the first or 8 meV in the second, and that gain is counted. One that runs out of steps may have up to 50 meV left. The size correction (after Kumagai and Oba) uses a static permittivity of 27 to 32 by axis.", "Only its likeliest places were calculated, so a lower one may have been missed. Only the nearest neighbours are listed, so longer bonds may be left out. HSE06 often makes so wide a gap too narrow, by a few tenths of an eV or, in the widest, by over 2 eV, so levels may lie further from one edge or both than is given, and one just inside the true gap may be missed. The edges' error also passes into the formation energies of charged states, and of those with a shallow or localised carrier.", "The remaining notes are on the crystal's structure and ground state.", "The gap in r²SCAN is typically 20 to 30% too narrow, by our tests."], "caution": "Some of these results are doubtful; see the notes after them.", "structure": {"cell": {"a": 6.856, "b": 6.871, "c": 3.238}, "sites": [["Hf", "2a", 0, 0, 0], ["Zr", "2c", 0.5, 0, 0.5], ["O", "4g", 0.3043, 0, 0], ["O", "4j", 0, 0.1935, 0.5]], "relaxed_in": "r²SCAN", "starting_structure": "a calculated one from the Materials Project"}, "values": {"host_band_gap_eV": 5.3, "stable_charges": null, "transition_levels": [{"charges": "0/-2", "above_valence_band_eV": 2.12, "below_conduction_band_eV": 3.18}], "formation_energy_with_fermi_level_at_valence_band_top_eV": {"0": 2.44, "-2": 6.67}, "formation_energy_with_fermi_level_in_mid_gap_eV": 1.38, "growth_for_these_energies": {"favours_the_defect": "most", "chemical_potentials_from_elements_at_0_K_eV": {"O": -1.1}, "in_equilibrium_with": ["the phases into which the crystal would decompose, in its place", "O₂ gas at 1000 K and 1 bar"]}, "opposite_growth": {"chemical_potentials_from_elements_at_0_K_eV": {"O": -5.42}, "in_equilibrium_with": ["the phases into which the crystal would decompose, in its place", "solid HfO₂ from the Materials Project", "solid ZrO (structure by analogy)"], "adds_to_formation_energy_eV": 4.32}}, "ground_state": {"method": "r²SCAN", "program": "our DFT code", "energy_above_hull_meV_per_atom": 52, "magnetic_order": "none"}, "notes_on_the_results": {"notes": ["Aligned by the mean electrostatic potential, HSE06's valence-band top lies 0.70 eV below r²SCAN's, and its conduction-band bottom 0.43 eV above r²SCAN's, whose gap is 4.17 eV with the supercell's settings. These values leave out spin–orbit coupling, which hardly changes the ground state's gap. Unless it is said below, a deep level stays put while those edges move, so its depth changes by that edge's shift.", "The formation energies and levels are from single points in our DFT code with r²SCAN, at the same k-point, on the structures that VASP relaxed: the perfect cell's and the defect's at charges of 0, −1 and −2, and also as the trapped hole distorts it. The elements' energies are our DFT code's too, as the chemical potentials are. The structures, the spins, the orbitals that decide which states count, the changes in the larger supercell and the relaxation that follows a capture are VASP's. So are r²SCAN's own gap and band edges above.", "With r²SCAN, VASP also relaxed the states that are stable or nearly so in a larger supercell, of 144 atoms whose images lie 13.7 Å apart, and corrected them likewise. That changed their energies by 0.00 eV at 0, +0.01 eV at −1, 0.00 eV at −1 with the hole trapped and +0.04 eV at −2. The results include those changes, while the structures, the relaxation that follows a capture and any other state's energy are the first cell's. Counting from the valence-band top, the first cell alone gave (0/−2) at 2.10 eV.", "The level (0/−2) takes more than one electron at once (negative U), and there the charge −1 lies 0.33 eV higher with its hole self-trapped (and its self-interaction taken out).", "At a charge of −2, it has 2 Zr at 2.21 Å, 2 Hf at 2.23 to 2.25 Å and 4 O at 2.25 to 2.61 Å, and one O atom has moved 1.1 Å away from it. At a charge of 0, it has 1 O at 1.51 Å, and one O atom has moved 0.8 Å away from it.", "These energies put the crystal 52 meV per atom above its competing phases of other formulas, so it is taken as level with them, which narrows the chemical potentials' range or fixes them. From its element at 0 K, whatever else that would form, it costs 1.10 eV less.", "The following capture's numbers are only for information, and aren't settled, since one of its two states is never stable. At a charge of −1 the defect can capture an electron from the conduction-band bottom, which frees 3.51 eV. The atoms then move, by 5.0 amu^½ Å in mass-weighted distance, and give 1.71 eV to phonons, so the emission peaks at 1.80 eV. Of that relaxation, 0.39 eV is the correction for the cell's size, mostly for the ions' polarisation beyond it. The motion and its forces are only those within the cell. By the forces that set off that motion, the phonons' mean energy is 67 meV, and so the Huang–Rhys factor is 26. That makes the band 0.80 eV wide at half its height in the cold, and 0.86 eV at 300 K. The two states' parabolas cross 0.48 eV up, which is the classical barrier to capture without light. Any error in HSE06's gap passes into these energies. This capture is at the level (−1/−2), 1.79 eV above the valence-band top and 3.51 eV below the conduction-band bottom. That isn't among the levels above, since the state at a charge of −1 misses being stable by 0.33 eV where it comes nearest. In that state the hole traps itself. It is shared by two O, which close from 2.25 to 1.98 Å and hold 39% of its orbital each.", "No run was made at a positive charge, since the search stops where PBEsol shows no level of the defect's own for more holes, so such a state isn't ruled out.", "A separate search, for the crystal's doping limits, found this defect lower in the first supercell, with a formation energy at the valence-band top of 11.53 eV at a charge of −3 (for a charged state, that is VASP's energy plus the two codes' difference in this study). So which charges are stable isn't settled, nor is any level or energy that this undercuts.", "These numbers aren't settled, and are only for information. The charges that came out stable are 0 and −2.", "With the Fermi level at the valence-band top, the formation energy is 4.89 eV at a charge of −1. By these runs that charge is never stable.", "O₂ is taken as no richer than at 1000 K and 1 bar, and all else is at 0 K. With the Fermi level less than 1.96 eV below the conduction-band bottom its energy is below zero, so it would form until it had pushed the Fermi level back. No growth is in equilibrium with so unstable a crystal. Its own atoms' chemical potentials are on average 0.05 eV higher than those that are used, and one element's may be several times that, which would shift the formation energies, but not the levels.", "The remaining notes are on the crystal's structure and ground state.", "Another structure of this formula, one from the Materials Project in space group I4_1md, lies 15 meV per atom below the crystal."]}, "run_times": {"this_property": ["Our DFT code, r²SCAN single point, 6 runs: from 6 s (6 atoms, 128 k-points) to 1.7 min (73 atoms, 1 k-point, spin-polarised, charged cell) on 4 vCPUs, summing to 4.8 min.", "Our DFT code, HSE06 single point (6 atoms, 64 k-points): 6 s on 16 vCPUs (AMD EPYC).", "Our DFT code, r²SCAN single point with band energies, 2 runs (6 atoms, 216 k-points): 4 s (bands at 4 k-points) and 17 s (bands at 22 k-points) on 4 vCPUs.", "Our DFT code, r²SCAN DFPT Γ-point phonons, permittivity and Born charges with their ground state (6 atoms, 128 k-points, 128-point k-mesh for the density and further k-points of its own for the field's response): 28 s on 4 vCPUs (AMD EPYC).", "pydefect, finite-size charge corrections, 21 runs: 2 to 4 s each on 4 vCPUs, summing to 51 s.", "Its runs, timed or not, include those on the perfect crystal, and any on an element, but not those behind its hull of competing phases."]}}